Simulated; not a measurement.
{"material": "amorphous Si₅₂Al₃₀B₁₀Ba₈ oxide", "nominal_atomic_percent": {"Al": 11.03, "B": 3.68, "Ba": 2.94, "O": 63.24, "Si": 19.12}, "how_its_cells_were_made": "The learned potential PET-MAD-S 1.6 cooled 6 melts of about 100 atoms (starting temperature 4200 to 4500 K) at 120 K/ps, with its pressure corrected to DFT's, to 45% of their starting temperature, and then to 300 K in a few ps. VASP, in r²SCAN+rVV10 without spin, then relaxed each glass's atoms and volume at 0 K. Springs kept the hot anions from pairing. So fast a quench leaves more disorder than a real glass has, and the composition may really crystallise or unmix.", "cells": 6, "density": {"method": "The volume that VASP's r²SCAN+rVV10 gave after the learned potential's quench.", "known_error": "It was 4% from the measured density (root mean square) in 45 oxide glasses and dense films.", "g_per_cm3": 2.74}, "thermal_conductivity": {"method": "Calculated by the harmonic theory of Allen and Feldman, in r²SCAN+rVV10 without spin, by our plane-wave PAW DFT code. That relaxed each cell's atoms again at its volume, to 0.003 eV/Å, and found its force constants by perturbation theory, at 500 eV and Γ. They were interpolated to 4×4×4 wavevectors, with the long-ranged forces of the Born charges. A mode's diffusivity sums its couplings to the others by the heat flux, and we gave that sum's delta function a Gaussian's standard deviation of 1.4 to 1.5 meV, which is four spacings of the lower half of the modes. The modes have Bose–Einstein statistics, and the structure is frozen at every temperature. Anharmonicity, the long free paths of sound waves, any electrons' heat and a film's interfaces are left out.", "known_error": "It usually reads low, and it failed its check on films. For about 55 bulk oxide glasses at room temperature, it gave a median 0.8 of the measured value, and 0.65 to 1.1 for eight in ten. About a quarter of those were measured as diffusivities, which we multiplied by our own heat capacities. For 19 oxide and nitride films the median was 0.8 too, but that range was 0.5 to 1.6, and it predicted the changes between one laboratory's films no better than assuming none. In–Zn and In–Ga–Zn oxides read 0.45 to 0.75, and no oxide of Hf or Zr could be checked. Other temperatures are nearly unchecked, and the cold values can be much lower still, as Si₃N₄'s was at 100 K.", "numerical_tests": "In tests on three to fourteen oxide cells each, other k-points, a higher cutoff or HSE06 moved the value at 300 K by under 2%. Twice the atoms moved Al₂O₃'s by 2%, and SiO₂'s by −1 ± 8%. VASP's force constants, with our own sum, agreed within 3% in two cells.", "cautions": ["Some of these results are doubtful; see the notes after them."], "at_300_k_w_per_m_k": 0.838, "its_standard_error_over_the_cells": 0.03, "by_cell_at_300_k_w_per_m_k": {"1": 0.887, "2": 0.917, "3": 0.702, "4": 0.806, "5": 0.824, "6": 0.891}, "thermal_diffusivity_at_300_k_mm2_per_s": 0.459, "by_temperature_w_per_m_k": {"100 K": 0.409, "150 K": 0.573, "200 K": 0.69, "250 K": 0.775, "300 K": 0.838, "400 K": 0.923, "500 K": 0.976, "600 K": 1.01}, "notes_on_the_results": {"cautions": ["In cells 5 and 6, some interpolated modes away from Γ are imaginary, and are left out.", "In cell 5, halving or doubling the Gaussian changes the value at 100 K by 12%."]}}, "minimum_thermal_conductivity": {"method": "Cahill and Pohl's formula, for comparison, with the speeds of sound from Voigt's averages of VASP's r²SCAN+rVV10 elastic constants. For those a learned potential proposed how the ions follow a strain.", "known_error": "For about 75 oxides and nitrides, the value at 300 K was a median 1.0 times the measured one, and 0.7 to 1.6 for eight in ten. Such cells' Young's moduli average about a fifth under the measured ones, so the speeds are probably a tenth low.", "longitudinal_and_transverse_speeds_km_per_s": [5.67, 3.19], "at_300_k_w_per_m_k": 1.0, "at_high_temperature_w_per_m_k": 1.2}, "thermodynamics": {"method": "Our harmonic sums over the same r²SCAN+rVV10 modes of our DFT code, at constant volume.", "known_error": "They weren't checked against measurements. They leave out anharmonicity, expansion, the glass transition and the configurational entropy.", "heat_capacity_j_per_g_k": {"100 K": 0.25, "150 K": 0.382, "200 K": 0.494, "250 K": 0.588, "300 K": 0.666, "400 K": 0.784, "500 K": 0.863, "600 K": 0.917}, "vibrational_entropy_at_300_k_j_per_k_and_mole_of_atoms": 15.2, "zero_point_energy_mev_per_atom": 99.4}, "vibrations": {"method": "Our sums over the same harmonic r²SCAN+rVV10 modes and Allen–Feldman diffusivities of our DFT code, with the cells pooled. A participation ratio is 1 where all atoms share a mode's energy equally.", "known_error": "They weren't checked against measurements. In four cells of various glasses, VASP's wavenumbers agreed within about 5 cm⁻¹ (root mean square). So small a cell describes the lowest band poorly, and overstates a localised mode's participation ratio.", "columns": ["per cent of the modes", "their mean diffusivity in mm²/s", "per cent of the conductivity at 300 K", "their mean participation ratio at Γ", "per cent of the infrared intensity at Γ, by the Born charges of every cell"], "by_wavenumber_per_cm": {"0 to 100": [7.3, 0.679, 17.5, 0.22, 0.5], "100 to 200": [12.4, 0.626, 26.4, 0.45, 0.9], "200 to 300": [12.1, 0.539, 20.6, 0.46, 1.8], "300 to 400": [12.5, 0.442, 15.7, 0.46, 5.2], "400 to 500": [10.5, 0.313, 8.1, 0.43, 8.5], "500 to 600": [6.5, 0.29, 3.9, 0.37, 4.7], "600 to 700": [7.1, 0.289, 3.5, 0.3, 6.6], "700 to 800": [7.8, 0.214, 2.2, 0.27, 8.6], "800 to 900": [4.2, 0.1, 0.4, 0.13, 7.4], "900 to 1000": [4.5, 0.105, 0.4, 0.1, 12.8], "1000 to 1100": [6.6, 0.169, 0.7, 0.15, 20.1], "1100 to 1200": [5.4, 0.223, 0.5, 0.15, 12.3], "1200 to 1300": [1.4, 0.16, 0.1, 0.06, 3.6], "1300 to 1400": [0.6, 0.06, 0.0, 0.03, 2.4], "1400 to 1500": [0.7, 0.074, 0.0, 0.03, 3.7], "1500 to 1600": [0.3, 0.079, 0.0, 0.03, 1.1]}}, "dielectric_response": {"method": "Perturbation theory in r²SCAN+rVV10 by our DFT code, on a shifted 2×2×2 mesh, with the ions' part from the harmonic modes at Γ. One soft mode can dominate that part in a cell, so these are medians over every cell.", "known_error": "These weren't themselves checked against measurements. In 356 oxide cells both constants were a median 2% above those of a method in VASP, whose static constant erred by about 25% against measured oxides. That one was 1.6 to 1.8 times too high for five of nine films with much La or Zr, and only 0.4 to 0.6 of the four highest measured constants, those of Nb₂O₅, SrTa₂O₆, LaLuO₃ and a bismuth borate.", "electronic_dielectric_constant": 2.38, "static_dielectric_constant": 6.24, "mean_born_charges_e": {"Al": 2.71, "B": 2.14, "Ba": 2.6, "O": -1.67, "Si": 3.17}}, "run_times": ["r²SCAN+rVV10 relaxation, perturbation theory with a field and Allen–Feldman sums in our DFT code, 6 runs (98 to 103 atoms): 390 to 525 s each on 16 vCPUs (AMD EPYC)."]}